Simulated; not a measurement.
{"formula": "Mg2Ni", "space_group": "I4/mmm", "property": "Bader charges", "method": {"name": "r²SCAN, with Bader's analysis of the density", "program": "our DFT code", "known_error": "In our tests on over 100 crystals, our DFT code's and VASP's mean charges of an element differed by 0.01 e in the median, and by about 0.3 e at most, in perchlorates, where our DFT code's match a calculation with all the electrons."}, "notes": ["A Bader charge is not an oxidation state: in a salt it's usually smaller, and in an alloy it also counts how the atoms share the space.", "Our own script averages the atoms' charges, and gives any maximum of the density on a bond between two like atoms of a non-metal or metalloid to those atoms.", "Electrons between the atoms, as in an electride, count as an atom's unless the density has a maximum there."], "caution": "The crystal's structure or ground state is in some doubt; see the notes after the results.", "values": {"mean_charges_e": {"Mg": 1.39, "Ni": -2.79}, "mean_basin_volumes_Å3": {"Mg": 7.6, "Ni": 34.3}}, "structure": {"cell": {"a": 3.062, "c": 10.544}, "sites": [["Mg", "4e", 0, 0, 0.3591], ["Ni", "2a", 0, 0, 0]], "relaxed_in": "r²SCAN", "starting_structure": "a calculated one from the Open Quantum Materials Database"}, "ground_state": {"method": "r²SCAN", "program": "our DFT code", "energy_above_hull_meV_per_atom": 44, "magnetic_order": "ferromagnetic"}, "notes_on_the_results": {"notes": ["The remaining notes are on the crystal's structure and ground state.", "The crystal lies 44 meV per atom above another structure of this formula, a measured one (COD 1008171) in space group P6_222.", "DFT often gives a metal weak moments that the real one lacks, so this one's may not be real."]}, "run_times": {"this_property": ["Our DFT code, r²SCAN single point with Bader charges (3 atoms, 4,608 k-points, spin-polarised): 69 s on 4 vCPUs (Intel Xeon)."]}}